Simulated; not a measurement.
{"formula": "MgZnSeS", "space_group": "P3m1", "property": "piezoelectric response", "method": {"name": "r²SCAN, from the Berry phases and stresses of strained cells, the Born charges and the vibrations at Γ, at 0 K", "program": "dft", "known_error": "In our tests of r²SCAN on three crystals like wurtzite, d₃₃ was 2 to 20% from the measured one, and a soft crystal's coefficients, or those whose electrons' and atoms' parts largely cancel, can be much further off."}, "notes": ["The coefficients are the independent ones of one domain, in Voigt's notation, with x along a and y in the plane of a and b. e is for a held strain, and d for a free crystal. Both change sign in the inverted crystal.", "The remaining notes are on the crystal's structure and ground state.", "The gap in r²SCAN is typically 20 to 30% too narrow, by our tests."], "values": {"largest_longitudinal_e_C_per_m2": 0.36, "largest_longitudinal_d_pC_per_N": 5.6, "largest_shear_d_pC_per_N": 8.9, "size_of_hydrostatic_d_pC_per_N": 0.1, "largest_longitudinal_g_mV_m_per_N": 75.2, "largest_thickness_coupling_k2_percent": 1.7, "largest_shear_thickness_coupling_k2_percent": 3.2, "largest_clamped_film_e31f_C_per_m2": 0.33, "largest_harvesting_figure_GPa": 1.5, "e_C_per_m2": {"e15": 0.14, "e22": 0.1, "e31": 0.19, "e33": -0.36}, "d_pC_per_N": {"d15": 7.0, "d22": 1.9, "d31": 2.8, "d33": -5.6}, "elastic_constants_GPa": {"C11": 97.4, "C12": 49.1, "C13": 39.7, "C33": 105, "C44": 19.2, "C14": -1.3}}, "structure": {"cell": {"a": 4.017, "c": 6.525}, "sites": [["Mg", "1a", 0, 0, 0], ["Zn", "1b", "1/3", "2/3", 0.4746], ["Se", "1a", 0, 0, 0.6025], ["S", "1b", "1/3", "2/3", 0.116]], "relaxed_in": "r²SCAN", "starting_structure": "a calculated one, made by putting other elements into a structure from the Materials Project or the Crystallography Open Database and relaxing it with the learned potential PET-OMat"}, "ground_state": {"method": "r²SCAN", "program": "dft", "energy_above_hull_meV_per_atom": 24, "magnetic_order": "none"}, "notes_on_the_results": {"notes": ["The longitudinal e is largest in size along c, at −0.36 C/m². Of that, +0.55 comes from the electrons with the atoms held, and −0.91 from the atoms' shifts, to which the vibration at 293 cm⁻¹ (72% S and 20% Mg, by kinetic energy) gives −0.71.", "A plate's most nearly longitudinal thickness vibration has a coupling k² of up to 1.7%, with the plate's normal along c. Along it, the static permittivity with the cell held is 8.0, and the stiffness against stretching is 105 GPa. A shear thickness vibration's k² is up to 3.2%, with the normal along (x, y, z) = (0.00, 0.56, 0.83). Its motion is along (x, y, z) = (0.00, 0.87, −0.49), with an e of 0.26 C/m² in size and a stiffness at zero field of 29.1 GPa. The static permittivity along that normal is 7.9.", "In a film that its substrate holds in the plane, the transverse coefficient e₃₁,f, which is the charge on its faces for a stretch in the plane, is up to 0.33 C/m² in size, with the film's normal along (x, y, z) = (0.03, 0.00, 1.00). With that normal, e₃₁,f is +0.33 C/m² for a stretch along (x, y, z) = (−0.64, 0.77, 0.02), against +0.32 for one across that. Of the +0.33, −0.49 comes from the electrons with the atoms held, and +0.82 from the atoms' shifts, to which the vibration at 293 cm⁻¹ (72% S and 20% Mg, by kinetic energy) gives +0.56. The harvesting figure e₃₁,f²/ε is up to 1.5 GPa, with the normal along (x, y, z) = (0.00, −0.03, 1.00), where the film's relative permittivity is 8.1.", "In size, the largest longitudinal d is 5.6 pC/N, along c. The largest voltage coefficient g of a plate with electrodes on its faces, which is d over the free crystal's permittivity, both along its normal, is 75.2 mV m/N, along c. The largest shear coefficient of any cut is 8.9 pC/N in size, with the field along (x, y, z) = (0.00, 0.54, 0.84), and the shear in a plane that contains the field. The hydrostatic coefficient, which is the polarisation that an equal pressure on all sides gives, is 0.1 pC/N in size. For a field along the polar axis, in whichever sense gives the larger result, the least of the three principal strain coefficients is −2.8 pC/N."]}, "run_times": {"this_property": ["r²SCAN DFPT Γ-point phonons, permittivity and Born charges with their ground state (4 atoms, 196 k-points, further k-points of its own for the field's response): 39 s on 4 vCPUs (AMD EPYC).", "r²SCAN single point with Berry-phase polarisation, 5 runs (4 atoms, 144 k-points): 6 to 13 s each on 4 vCPUs (AMD EPYC), summing to 44 s.", "Together these used 5.5 vCPU-minutes."]}}